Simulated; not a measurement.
{"formula": "SrCoGe2", "space_group": "R-3m", "property": "electric field gradients and quadrupole couplings", "method": {"name": "r²SCAN", "program": "dft", "known_error": "In our tests on 74 crystals, none a known magnet or with a U, 83 quadrupole couplings lay typically 10% from the measured ones, but small ones can be far off, and in four salts with nearly degenerate d orbitals Fe's Mössbauer splittings were mostly 1.6 to 3 times too large."}, "notes": ["The gradients are for atoms at rest. Vzz is the tensor's principal value of largest size. A coupling is the size of eQVzz/h, for the isotope's tabulated quadrupole moment Q (Stone, IAEA, INDC(NDS)-0833, 2021).", "The gradients are those of the magnetic state, whose order, uneven filling of the orbitals or slight distortion can give a site a gradient or an asymmetry that the structure's symmetry forbids. Where it makes a site's atoms differ, the largest is given. An NQR line leaves out the hyperfine field of that order, which would split it.", "The remaining notes are on the crystal's structure and ground state.", "r²SCAN puts the magnetic metals Cr, Fe and Co too low in energy beside many of their compounds, so one that has been made can seem unstable, most of all where that element is among its competing phases.", "r²SCAN can give a metal moments that are too large, or that the real one lacks, and can choose the wrong order."], "caution": "Some of these results are doubtful; see the notes after them.", "values": {"sites": {"Sr": {"Vzz_1e21_V_per_m2": -0.06, "asymmetry": 0.0, "isotope": "87Sr", "quadrupole_coupling_size_MHz": 0.447, "highest_NQR_line_MHz": 0.075}, "Co": {"Vzz_1e21_V_per_m2": 5.68, "asymmetry": 0.0, "Vzz_axis": "along c", "isotope": "59Co", "quadrupole_coupling_size_MHz": 57.7, "highest_NQR_line_MHz": 12.4}, "Ge": {"Vzz_1e21_V_per_m2": 4.55, "asymmetry": 0.0, "isotope": "73Ge", "quadrupole_coupling_size_MHz": 21.6, "highest_NQR_line_MHz": 3.59}}}, "structure": {"cell": {"a": 4.043, "c": 17.053}, "sites": [["Sr", "3a", 0, 0, 0], ["Co", "3b", 0, 0, 0.5], ["Ge", "6c", 0, 0, 0.2082]], "relaxed_in": "r²SCAN", "starting_structure": "a calculated one from the Alexandria database"}, "ground_state": {"method": "r²SCAN", "program": "dft", "energy_above_hull_meV_per_atom": 86, "magnetic_order": "ferromagnetic"}, "notes_on_the_results": {"notes": ["By Löwdin's projections, Co's d orbitals hold 7.95 electrons, and dxy + dx²−y² − (dxz + dyz)/2 − dz² is +0.06, with z along the axis of Vzz. These counts move charge from anions to cations, so they compare only between sites with like neighbours, and to about 0.03 electron. A positive imbalance makes Vzz more positive, but uneven p orbitals, which aren't counted, often outweigh it.", "At Sr and Ge, a coarser mesh of k-points may change the gradient by up to a quarter, or by 0.04 × 10²¹ V/m² where it is small.", "The remaining notes are on the crystal's structure and ground state.", "Another structure of this formula, one built by analogy with a form of SrNiGe₂, in space group Cmcm, lies 23 meV per atom below the crystal."]}, "run_times": {"this_property": ["r²SCAN single point with electric field gradients, 2 runs (4 atoms, spin-polarised): 61 s (5,324 k-points) and 2.2 min (12,544 k-points) on 16 vCPUs (Intel Xeon).", "r²SCAN single point (4 atoms, 3,200 k-points, spin-polarised): 55 s on 16 vCPUs (Intel Xeon).", "Together these used 66 vCPU-minutes."]}}